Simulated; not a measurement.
{"formula": "MnCrNbTe4", "space_group": "Cm", "property": "relaxed structure and formation energy", "method": {"name": "r²SCAN", "program": "dft", "known_error": "On magnetic metals in our tests, it missed measured formation enthalpies by 0.08 eV per atom and volumes by 2% on average. Its competing phases and elements may have used one too. Put on one zero, their energies agreed within 0.13 meV per atom in nine of ten, but about one magnetic run in fifty ended in another state."}, "notes": ["A learned potential took the relaxation's first steps, and DFT finished it. No distortion of lower symmetry was looked for, except any that an order of spins or orbitals brings, so the crystal may be unstable against one.", "The values with spin–orbit coupling rest on a further run, with no atom moved and the spins started along c. All the others leave it out.", "The hull is built from a list of measured and predicted phases of these elements, in the same method. Most of those were relaxed by a learned potential and then loosely by DFT, which in a few left the potential's cell as it was.", "In our tests the cohesive energies of 22 transition metals missed by 0.4 eV per atom on average, and a compound carries its elements' errors in proportion.", "A label such as Te1 counts that element's sites, in the structure's order.", "Our list of phases has no other structure of this formula, so none was compared.", "r²SCAN can give a metal moments that are too large, or that the real one lacks, and can choose the wrong order."], "caution": "Some of these results are doubtful; see the notes after them.", "structure": {"cell": {"a": 14.67, "b": 3.956, "c": 6.97, "beta": 118.26}, "sites": [["Mn", "2a", 0, 0, 0], ["Cr", "2a", 0.2628, 0, 0.3004], ["Nb", "2a", 0.7599, 0, 0.7363], ["Te", "2a", 0.1245, 0, 0.4608], ["Te", "2a", 0.3715, 0, 0.0582], ["Te", "2a", 0.6452, 0, -0.0043], ["Te", "2a", 0.8932, 0, 0.55]], "relaxed_in": "r²SCAN", "before_relaxation": {"source": "a calculated one from the Open Quantum Materials Database", "space_group": "Cm", "cell": {"a": 14.511, "b": 3.804, "c": 6.818, "beta": 117.47}, "sites": [["Mn", "2a", 0, 0, 0], ["Cr", "2a", 0.261, 0, 0.3287], ["Nb", "2a", 0.7567, 0, 0.7106], ["Te", "2a", 0.1116, 0, 0.4551], ["Te", "2a", 0.3672, 0, 0.056], ["Te", "2a", 0.6493, 0, 0.0037], ["Te", "2a", 0.9008, 0, 0.5566]]}}, "values": {"formation_energy_eV_per_atom": -0.45, "energy_above_hull_meV_per_atom": 92, "cohesive_energy_eV_per_atom": 3.63, "band_gap_eV": 0.0, "states_at_fermi_level_per_eV_per_atom": 0.24, "unenhanced_sommerfeld_coefficient_mJ_per_K2_per_mol_of_atoms": 0.58, "density_g_per_cm3": 6.62, "volume_Å3_per_atom": 25.45, "magnetic_order": "antiferromagnetic", "kind_of_order_is_decided_in_this_method": true, "net_moment_μB_per_formula_unit": 0.0, "formation_energy_with_spin_orbit_eV_per_atom": -0.443, "band_gap_with_spin_orbit_eV": 0.0, "states_at_fermi_level_with_spin_orbit_per_eV_per_atom": 0.24, "dimensions_of_bonding": 3, "is_polar": true, "nearest_neighbours_Å": {"Cr–Te": 2.73, "Mn–Te": 2.76, "Nb–Te": 2.81}, "neighbours": {"Mn": "6 Te at 2.76 to 2.92 Å and 1 Nb at 3.11 Å [MnTe₆ octahedron, angles 85 to 96°]", "Cr": "6 Te (2 at 2.73, 1 at 2.74 and 3 at 2.82 Å) [CrTe₆ octahedron, angles 82 to 100°]", "Nb": "6 Te at 2.81 to 3.00 Å and 1 Mn at 3.11 Å [NbTe₆ octahedron, angles 79 to 96°]", "Te1": "1 Cr at 2.74 Å, 2 Nb at 2.82 Å and 1 Mn at 2.85 Å", "Te2": "1 Cr at 2.82 Å, 2 Nb at 2.85 Å and 2 Mn at 2.89 Å", "Te3": "2 Cr at 2.82 Å, 2 Mn at 2.92 Å and 1 Nb at 3.00 Å", "Te4": "2 Cr at 2.73 Å, 1 Mn at 2.76 Å and 1 Nb at 2.81 Å"}, "shortest_distances_of_other_pairs_Å": {"Mn–Cr": 3.41, "Cr–Nb": 3.64, "Mn–Mn": 3.96, "Cr–Cr": 3.96, "Nb–Nb": 3.96}, "lowest_mixture_of_other_formulas": [{"formula": "MnCr2Te4", "space_group": "Fd-3m", "share_of_atoms": 0.5, "formation_energy_eV_per_atom": -0.512, "structure_is_by_analogy": true}, {"formula": "Nb3Te4", "space_group": "P6_3/m", "share_of_atoms": 0.25, "formation_energy_eV_per_atom": -0.559, "structure_is_from": "the Materials Project"}, {"formula": "MnTe", "space_group": "P4/nmm", "share_of_atoms": 0.143, "formation_energy_eV_per_atom": -0.607, "structure_is_from": "our own calculations"}, {"formula": "NbTe2", "space_group": "P6_3/mmc", "share_of_atoms": 0.107, "formation_energy_eV_per_atom": -0.546, "structure_is_by_analogy": true}], "energy_above_that_mixture_meV_per_atom": 92}, "notes_on_the_results": {"notes": ["The states at the Fermi level are averaged over about 0.1 eV. Its bands overlap so little that this average may be what gives it most of them, so they and the Sommerfeld coefficient are only rough.", "Through its 6 Te, Mn shares faces with 1 Cr and 1 Nb, edges with 2 Mn, and corners with 6 Cr and 6 Nb. Through its 6 Te, Cr shares a face with 1 Mn, edges with 2 Cr and 4 Nb, and corners with 6 Mn. Through its 6 Te, Nb shares a face with 1 Mn, edges with 4 Cr and 2 Nb, and corners with 6 Mn.", "The formation energy is relative to antiferromagnetic δ-Mn (lower in r²SCAN than its usual form), antiferromagnetic bcc Cr, bcc Nb and trigonal Te.", "The MnTe in the mixture lies 49 meV per atom below its usual form, which is in space group P6_3/mmc (COD 1537607).", "The NbTe₂ in the mixture lies 8 meV per atom below a measured form, which is in space group C2/m (COD 2310357).", "It has no gap, as the valence and conduction bands overlap, by at least 0.07 eV.", "With spin–orbit coupling it has no gap, as the valence and conduction bands overlap by at least 0.11 eV. Without it there is none, as they overlap by at least 0.07 eV. The two overlaps come from different k-points, so a change in them needn't all be the coupling's."]}, "run_times": {"relaxation_and_ground_state": ["The learned potential PET-OMat, first guess at the structure, which DFT may not use (7 atoms): 8 s on 4 vCPUs (AMD EPYC).", "r²SCAN single point (7 atoms, 60 k-points, spin-polarised): 51 s on 4 vCPUs (AMD EPYC).", "r²SCAN relaxation, 3 runs (spin-polarised): from 44 s to 56 s (both of those: 14 atoms, 135 k-points, 6 steps) on 16 vCPUs (AMD EPYC), summing to 2.4 min.", "r²SCAN single point, 19 runs (spin-polarised): from 14 s (7 atoms, 240 k-points, light settings) to 1.8 min (14 atoms, 120 k-points, light settings) on 16 vCPUs, summing to 13 min.", "r²SCAN single point with band energies, 3 runs (14 atoms, 320 k-points, spin-polarised): from 53 s (bands at 22 k-points) to 2.3 min (bands at 232 k-points) on 16 vCPUs (AMD EPYC), summing to 4.1 min.", "r²SCAN single point with density of states (14 atoms, 54 k-points, 432-point k-mesh for the density of states, spin-polarised): 51 s on 16 vCPUs (AMD EPYC).", "r²SCAN+SOC single point with density of states (14 atoms, 54 k-points, 432-point k-mesh for the density of states): 7.5 min on 16 vCPUs (AMD EPYC).", "r²SCAN+SOC single point with band energies (14 atoms, 54 k-points, bands at 12 k-points): 5.7 min on 16 vCPUs (AMD EPYC).", "Together these used 9.1 vCPU-hours."]}}